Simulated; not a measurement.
{"formula": "Ni2Pd5Au2", "space_group": "P-1", "property": "electric field gradients and quadrupole couplings", "method": {"name": "r²SCAN", "program": "our DFT code", "known_error": "These runs use our DFT code's usual PAW data, as the ground state did."}, "notes": ["The gradients are for atoms at rest. Vzz is the tensor's principal value of largest size. A coupling is the size of eQVzz/h, for the isotope's tabulated quadrupole moment Q (Stone, IAEA, INDC(NDS)-0833, 2021). A site's number counts its element's sites in the structure's order.", "Spin–orbit coupling is left out, which can move the gradients at and beside Au. In our tests it moved some heavy elements' by next to nothing, and Bi's in Bi₂Se₃ by over half.", "The gradients are those of the magnetic state, whose order, uneven filling of the orbitals or slight distortion can give a site a gradient or an asymmetry that the structure's symmetry forbids. Where it makes a site's atoms differ, the largest is given. An NQR line leaves out the hyperfine field of that order, which would split it.", "The remaining notes are on the crystal's structure and ground state.", "r²SCAN can give a metal moments that are too large, or that the real one lacks, and can choose the wrong order."], "caution": "Some of these results are doubtful; see the notes after them.", "values": {"sites": {"Ni": {"Vzz_1e21_V_per_m2": -1.56, "asymmetry": 0.72, "isotope": "61Ni", "quadrupole_coupling_size_MHz": 6.12, "highest_NQR_line_MHz": 3.32}, "Pd1": {"Vzz_1e21_V_per_m2": 2.7, "asymmetry": 0.13, "isotope": "105Pd", "quadrupole_coupling_size_MHz": 43.0, "highest_NQR_line_MHz": 12.9}, "Pd2": {"Vzz_1e21_V_per_m2": -1.54, "asymmetry": 0.49, "isotope": "105Pd", "quadrupole_coupling_size_MHz": 24.6, "highest_NQR_line_MHz": 7.09}, "Pd3": {"Vzz_1e21_V_per_m2": -1.69, "asymmetry": 0.46, "isotope": "105Pd", "quadrupole_coupling_size_MHz": 26.9, "highest_NQR_line_MHz": 7.78}, "Au": {"Vzz_1e21_V_per_m2": 4.21, "asymmetry": 0.76, "Vzz_axis": "at 39° to its shortest bond (to Ni)", "isotope": "197Au", "quadrupole_coupling_size_MHz": 55.6, "highest_NQR_line_MHz": 30.4}}}, "structure": {"cell": {"a": 4.799, "b": 4.793, "c": 6.03, "alpha": 84.41, "beta": 76.86, "gamma": 80.33}, "sites": [["Ni", "2i", 0.1205, 0.2041, 0.5599], ["Pd", "1a", 0, 0, 0], ["Pd", "2i", 0.3071, 0.6642, 0.6529], ["Pd", "2i", 0.4531, 0.899, 0.2326], ["Au", "2i", 0.2254, 0.4501, 0.1267]], "relaxed_in": "r²SCAN", "starting_structure": "a calculated one from the Alexandria database"}, "ground_state": {"method": "r²SCAN", "program": "our DFT code", "energy_above_hull_meV_per_atom": 51, "magnetic_order": "ferromagnetic"}, "notes_on_the_results": {"notes": ["By Löwdin's projections in our DFT code, Au's d orbitals hold 9.72 electrons, and dxy + dx²−y² − (dxz + dyz)/2 − dz² is −0.01, with z along the axis of Vzz. These counts move charge from anions to cations, so they compare only between sites with like neighbours, and to about 0.03 electron. A positive imbalance makes Vzz more positive, but uneven p orbitals, which aren't counted, often outweigh it.", "The gradient at Pd1, Pd2 and Pd3 is what is left of large parts that cancel. In our repeats of gradients over 0.3 × 10²¹ V/m² that passed our other checks, our DFT code's and VASP's sizes differed by over a quarter at 3 of 36 sites of Pd.", "The gradient at Au is less sure than the known error says. Those of linear gold(I) were 11 to 38% too small, and those of square-planar gold(III) up to 1.9 mm/s off, most of all where the measured one is near zero.", "The gradient at Ni is less sure than the known error says. In our repeats of gradients over 0.3 × 10²¹ V/m² that passed our other checks, our DFT code's and VASP's sizes differed by over a quarter at 17 of 48 sites of Ni, against 4% of the sites of most other elements.", "At Ni, Pd1, Pd2 and Pd3, a coarser mesh of k-points may change the gradient by up to a quarter, or by 0.04 × 10²¹ V/m² where it is small."]}, "run_times": {"this_property": ["Our DFT code, r²SCAN single point with electric field gradients (9 atoms, 3,146 k-points, spin-polarised): 7.3 min on 60 vCPUs (Intel Xeon).", "Our DFT code, r²SCAN single point with electric field gradients on a coarser k-mesh as a check (9 atoms, 1,456 k-points, spin-polarised): 4.3 min on 16 vCPUs (Intel Xeon).", "Our DFT code, r²SCAN single point (9 atoms, 768 k-points, spin-polarised): 4.4 min on 16 vCPUs (AMD EPYC).", "Together these used 9.6 vCPU-hours."]}}